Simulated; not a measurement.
{"formula": "Sr2Cu2Cl7", "space_group": "C2/m", "property": "relaxed structure and formation energy", "method": {"name": "r²SCAN+rVV10", "program": "dft"}, "notes": ["A learned potential took the relaxation's first steps, and DFT finished it. No distortion of lower symmetry was looked for, except any that an order of spins or orbitals brings, so the crystal may be unstable against one.", "The hull is built from a list of measured and predicted phases of these elements, in the same method. Most of those were relaxed by a learned potential and then loosely by DFT, which in a few left the potential's cell as it was.", "In our tests the cohesive energies of 22 transition metals missed by 0.4 eV per atom on average, and a compound carries its elements' errors in proportion.", "A label such as Cl1 counts that element's sites, in the structure's order.", "The formation energy is relative to fcc Sr (ferromagnetic in r²SCAN+rVV10, unlike the real metal; the moments lower that metal by about 8 meV per Sr atom), fcc Cu and Cl₂ molecules.", "Our list of phases has no other structure of this formula, so none was compared.", "r²SCAN binds monovalent Cu in halides too weakly against divalent Cu and the metal, by 0.3 to 0.5 eV for each Cu atom in our tests against measurement. So it makes the real CuCl, CuBr and CuI unstable, and halides with less Cu too stable.", "Without a U, the gap in r²SCAN+rVV10 of a compound with moments on an open d shell can be several times too narrow.", "r²SCAN+rVV10 can choose the wrong magnetic order, or give one to a crystal that really has none."], "caution": "Some of these results are doubtful; see the notes after them.", "values": {"formation_energy_eV_per_atom": -1.835, "energy_above_hull_meV_per_atom": 105, "cohesive_energy_eV_per_atom": 3.77, "band_gap_eV": 0.32, "gap_is_direct": false, "least_direct_gap_eV": 0.46, "density_g_per_cm3": 2.9, "volume_Å3_per_atom": 28.67, "magnetic_order": "ferromagnetic", "kind_of_order_is_decided_in_this_method": false, "net_moment_μB_per_formula_unit": 1.0, "dimensions_of_bonding": 3, "is_polar": false, "nearest_neighbours_Å": {"Cu–Cl": 2.25, "Sr–Cl": 2.89}, "neighbours": {"Sr": "6 Cl (4 at 2.89 and 2 at 2.91 Å)", "Cu": "4 Cl (1 at 2.25 and 3 at 2.28 Å) [CuCl₄ tetrahedron, angles 103 to 118°]", "Cl1": "2 Cu at 2.25 Å (180° apart)", "Cl2": "1 Cu at 2.28 Å and 2 Sr at 2.89 Å", "Cl3": "1 Cu at 2.28 Å and 2 Sr at 2.89 and 2.91 Å"}, "lowest_mixture_of_other_formulas": [{"formula": "SrCl2", "space_group": "Pnma", "share_of_atoms": 0.545, "formation_energy_eV_per_atom": -2.932, "structure_is_by_analogy": true}, {"formula": "Cu3Cl4", "space_group": "I-42m", "share_of_atoms": 0.318, "formation_energy_eV_per_atom": -0.725, "structure_is_from": "OQMD"}, {"formula": "CuCl2", "space_group": "C2/m", "share_of_atoms": 0.136, "formation_energy_eV_per_atom": -0.804, "structure_is_from": "the Materials Project"}], "energy_above_that_mixture_meV_per_atom": 105}, "structure": {"cell": {"a": 8.964, "b": 11.209, "c": 6.339, "beta": 98.04}, "sites": [["Sr", "4g", 0, 0.2951, 0], ["Cu", "4i", 0.2382, 0, 0.4266], ["Cl", "2c", 0, 0, 0.5], ["Cl", "4i", 0.3935, 0, 0.7447], ["Cl", "8j", 0.2513, 0.1746, 0.2447]], "relaxed_in": "r²SCAN+rVV10", "before_relaxation": {"source": "a calculated one from the Alexandria database", "space_group": "C2/m", "cell": {"a": 9.007, "b": 11.807, "c": 6.462, "beta": 100.73}, "sites": [["Sr", "4g", 0, 0.3051, 0], ["Cu", "4i", 0.2315, 0, 0.4131], ["Cl", "2c", 0, 0, 0.5], ["Cl", "4i", 0.3925, 0, 0.736], ["Cl", "8j", 0.245, 0.1664, 0.2265]]}}, "notes_on_the_results": {"notes": ["Another state ties with parallel spins, which are shown by convention.", "Through its 6 Cl, Sr shares edges with 3 Sr, and corners with 6 Cu. Through its 4 Cl, Cu shares corners with 6 Sr and 1 Cu (Cu–Cl–Cu 180°).", "The SrCl₂ in the mixture lies 9 meV per atom below a measured form, which is in space group Fm-3m (COD 1541509).", "The magnetic order is undecided, since the lowest states are too close to rank with confidence.", "The gap depends on the order: in r²SCAN+rVV10 and on the same k-points, another state, with opposed spins and no net moment, has a gap that is 0.15 eV wider.", "The band gap is indirect, from Γ to the zone-boundary point k = (0, 0, 0.5). Both edges of the gap belong to the minority spin. The least direct gap within one spin lies at a point near k = (0.01, 0.82, −0.18). Here k is in the reciprocal axes of the conventional cell."], "on_the_method": {"known_error": "On compounds with a large volume per atom in our tests, it missed measured formation enthalpies by 0.06 eV per atom and volumes by 1.7% on average. Its competing phases and elements may have used any of our builds. Put on one zero, their energies agreed within 0.13 meV per atom in nine of ten, but about one magnetic run in fifty ended in another state."}}, "run_times": {"relaxation_and_ground_state": ["The learned potential PET-MAD, first guess at the structure, which DFT may not use (11 atoms): 17 s on 4 vCPUs (AMD EPYC).", "r²SCAN+rVV10 single point, 6 runs (11 atoms): from 9 s (36 k-points, light settings) to 22 s (36 k-points, spin-polarised) on 4 vCPUs (Intel Xeon), summing to 97 s.", "r²SCAN+rVV10 single point, 16 runs (spin-polarised): from 4 s (22 atoms, 18 k-points, light settings) to 31 s (44 atoms, 16 k-points, light settings) on 16 vCPUs, summing to 3.6 min.", "r²SCAN+rVV10 relaxation (11 atoms, 60 k-points, spin-polarised, 7 steps): 9 s on 16 vCPUs (AMD EPYC).", "r²SCAN+rVV10 single point (11 atoms, 36 k-points, spin-polarised, light settings): 2.3 min on 4 vCPUs (Intel Xeon).", "r²SCAN+rVV10 single point with band energies, 3 runs (11 atoms, 160 k-points, spin-polarised): from 13 s (bands at 132 k-points) to 18 s (bands at 37 k-points) on 16 vCPUs, summing to 47 s.", "Together these used 89 vCPU-minutes."]}}